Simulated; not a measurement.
{"formula": "In7AlAs8", "space_group": "F-43m", "property": "point defect", "of": {"defect": "Si on Al's site"}, "method": {"name": "r²SCAN+rVV10 supercell at one k-point, searched from several starting structures in PBEsol, corrected for its size, and set against HSE06's band edges", "program": "VASP 6.6.1, with our DFT code for the band edges and the permittivity, and pydefect 0.10.1 for the correction", "known_error": "Twenty donors' levels were 0.15 eV from measured ones on average, but the seven deeper than 0.1 eV were 0.4 off and the worst 1.4; formation energies were 0.5 eV off for Schottky and Frenkel pairs, nearly all in halides, and a like calculation of neutral oxygen vacancies was 0.8 eV off."}, "caution": "Some of these results are doubtful; see the notes after them.", "structure": {"cell": {"a": 12.055}, "sites": [["In", "4a", 0, 0, 0], ["In", "24g", 0.0007, 0.25, 0.25], ["Al", "4b", 0.5, 0.5, 0.5], ["As", "16e", 0.3804, 0.3804, 0.3804], ["As", "16e", 0.875, 0.875, 0.875]], "relaxed_in": "r²SCAN+rVV10", "starting_structure": "an ordered model of a disordered alloy, made by putting other elements into a structure from the Materials Project or the Crystallography Open Database and relaxing it with the learned potential PET-OMat"}, "values": {"host_band_gap_eV": 0.69, "stable_charges": [1, 0], "transition_levels": [{"charges": "+1/0", "above_valence_band_eV": 0.69, "below_conduction_band_eV": 0.0, "kind": "shallow donor"}], "formation_energy_with_fermi_level_at_valence_band_top_eV": {"+1": -0.13, "0": 0.56}, "formation_energy_with_fermi_level_in_mid_gap_eV": 0.22, "growth_for_these_energies": {"favours_the_defect": "most", "chemical_potentials_from_elements_at_0_K_eV": {"Si": 0.0, "Al": -0.99}, "in_equilibrium_with": ["the phases into which the crystal would decompose, in its place", "solid InAs from the Materials Project", "solid SiAs (structure by analogy)"]}}, "ground_state": {"method": "r²SCAN+rVV10", "program": "our DFT code", "energy_above_hull_meV_per_atom": 8, "magnetic_order": "none"}, "notes_on_the_results": {"notes": ["Charges from +1 to −1 were calculated, in a supercell of 64 atoms whose images lie 12.1 Å apart. There, at one mean-value k-point, away from Γ, VASP relaxed seven defect structures with PBEsol, and then, with r²SCAN+rVV10, the best at each charge that the defect held. A relaxation stops, often at its first step in the second functional, once it is predicted to gain under 4 meV more in the first or 8 meV in the second, and that gain is counted. One that runs out of steps may have up to 50 meV left. The size correction (after Kumagai and Oba) uses a static permittivity of 13.7, from our DFT code's perturbation theory with r²SCAN. That functional gives this crystal a direct gap of only 0.43 eV, so the permittivity is a rough one, from a coarse k-mesh that avoids the points of high symmetry.", "Aligned by the mean electrostatic potential, HSE06's valence-band top lies 0.15 eV below r²SCAN+rVV10's, and its conduction-band bottom 0.14 eV above r²SCAN+rVV10's, whose gap is 0.40 eV with the supercell's settings. Unless it is said below, a deep level stays put while those edges move, so its depth changes by that edge's shift.", "The level (+1/0) is shallow: no deeper state of its electron was found by a search that began in PBEsol, and a hydrogen-like model with a calculated band mass of 0.059 free-electron masses binds it by under 0.01 eV.", "At a charge of +1, it has 4 As at 2.43 Å, where Al had 4 As at 2.50 Å.", "These energies put the crystal 8 meV per atom above its competing phases of other formulas, which is within the functional's error, so it is taken as level with them, which narrows the chemical potentials' range or fixes them.", "With the Fermi level at the valence-band top, the formation energy is 2.69 eV at a charge of −1. By these runs that charge is never stable, and in a larger cell the defect may not keep it.", "With the Fermi level less than 0.13 eV above the valence-band top its energy is below zero, so it would form until it had pushed the Fermi level back.", "A DX centre isn't ruled out, since the search has missed that deep state of charge −1 in other such donors. With so narrow a gap in r²SCAN the bands are far from parabolic, so the band mass is rough, and so is a shallow level's depth. Only the nearest neighbours are listed, so longer bonds may be left out.", "The remaining notes are on the crystal's structure and ground state.", "In r²SCAN+rVV10, a gap as narrow as this crystal's is often half the real one, or less."]}, "run_times": {"this_property": ["Our DFT code, r²SCAN single point, 2 runs (16 atoms): 6 s (3×3×3 k-mesh) and 12 s (5×5×5 k-mesh) on 4 vCPUs (AMD EPYC).", "Our DFT code, r²SCAN single point with band energies (16 atoms, 4×4×4 k-mesh, bands at 32 k-points): 15 s on 16 vCPUs (AMD EPYC).", "Our DFT code, r²SCAN single point with band energies, 2 runs (16 atoms, 4×4×4 k-mesh): 10 s (bands at 2 k-points) and 15 s (bands at 4 k-points) on 4 vCPUs (AMD EPYC).", "Our DFT code, HSE06 single point (16 atoms, 4×4×4 k-mesh): 91 s on 16 vCPUs (AMD EPYC).", "Our DFT code, r²SCAN DFPT permittivity and Born charges with their ground state (16 atoms, 3×3×3 k-mesh): 1.9 min on 16 vCPUs (AMD EPYC).", "Our DFT code, r²SCAN DFPT Γ-point phonons with their ground state (16 atoms, 3×3×3 k-mesh): 11 min on 16 vCPUs (AMD EPYC).", "pydefect, finite-size charge corrections, 7 runs: 3 s each on 4 vCPUs (AMD EPYC), summing to 21 s.", "Its runs, timed or not, include those on the perfect crystal, and any on an element, but not those behind its hull of competing phases."]}}